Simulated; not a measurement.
{"formula": "C8H15NO6", "space_group": "P1", "property": "orbital make-up of the electronic states", "method": {"name": "r²SCAN+rVV10, with Löwdin's projections of the states", "program": "our DFT code", "known_error": "In our tests on 61 crystals, our DFT code and VASP agreed within 0.05 eV on a centre and 1 point on a share nine times in ten, but another choice of orbitals often changes a share by 10 to 60% of itself, and typically moves a centre by 0.1 eV, or by 0.3 for an early metal's d and 0.7 for a metal's p."}, "notes": ["Our DFT code projects the states on free atoms' orbitals, made orthogonal by Löwdin's method, and our own script averages over energy, so counts and shares are approximate.", "A shell's centre is the mean energy of the middle 80% of its filled states, over all its element's atoms, and its marks are the means around their 10% and 90% points. Its count includes its share of the bonds, so a formally empty shell has one too.", "Energies are from the valence-band top, and states are counted down to −12 eV. A shell may have gaps between its marks, so its centre is a mean and needn't be a level. Weight in a distant band can pull a mark far out, and the centre too.", "The shares of the highest filled and the lowest empty state are means over any states that are degenerate with them. Those within 0.3 eV can differ, since a flatter band nearby can outweigh that state.", "The rest of the states lies in shells that aren't named, such as most elements' outer s, or in no orbital, as between the atoms.", "The remaining notes are on the crystal's structure and ground state.", "In a crystal of molecules, the gap in r²SCAN+rVV10 was typically 35 to 45% narrower than by G₀W₀ in our tests."], "caution": "Some of these results are doubtful; see the notes after them.", "structure": {"cell": {"a": 5.612, "b": 9.651, "c": 9.497, "alpha": 88.55, "beta": 78.86, "gamma": 81.01}, "sites": [["C", "1a", 0, 0, 0], ["C", "1a", -0.0085, 0.1848, 0.7294], ["C", "1a", 0.1097, 0.8662, 0.0659], ["C", "1a", 0.2395, 0.3153, 0.3671], ["C", "1a", 0.2859, 0.3865, 0.0544], ["C", "1a", 0.4486, 0.4714, 0.7181], ["C", "1a", 0.4809, 0.6603, 0.5375], ["C", "1a", 0.4858, 0.8535, 0.3502], ["C", "1a", 0.5213, 0.4491, 0.0615], ["C", "1a", 0.6276, 0.5543, 0.6234], ["C", "1a", 0.6351, 0.7336, 0.4177], ["C", "1a", 0.6776, 0.0475, 0.6708], ["C", "1a", 0.7738, 0.6247, 0.7127], ["C", "1a", 0.7917, 0.097, 0.7903], ["C", "1a", 0.892, 0.9683, 0.8708], ["C", "1a", 1.0103, 0.2494, 0.356], ["H", "1a", 0.0368, 0.9027, 0.7967], ["H", "1a", 0.0681, 0.2281, 0.813], ["H", "1a", 0.1442, 0.0653, 0.9698], ["H", "1a", 0.1419, 0.1216, 0.6567], ["H", "1a", 0.229, 1.0108, 0.3978], ["H", "1a", 0.3515, 0.7031, 0.0228], ["H", "1a", 0.3139, 0.5415, 0.7933], ["H", "1a", 0.3478, 0.4181, 0.6539], ["H", "1a", 0.3698, 0.7415, 0.6109], ["H", "1a", 0.3546, 0.6082, 0.4909], ["H", "1a", 0.5876, 0.2717, 0.3658], ["H", "1a", 0.5453, 0.3919, 0.7796], ["H", "1a", 0.5346, -0.016, 0.7132], ["H", "1a", 0.6519, 0.7021, 0.7861], ["H", "1a", 0.5953, 0.1359, 0.6133], ["H", "1a", 0.6587, 0.6204, 0.2275], ["H", "1a", 0.646, 0.1621, 0.8648], ["H", "1a", 0.663, 0.0232, 0.1418], ["H", "1a", 0.7564, 0.4803, 0.5491], ["H", "1a", 0.7477, 0.1782, 0.0802], ["H", "1a", 0.7746, 0.7797, 0.4588], ["H", "1a", 0.7463, 0.9045, 0.9074], ["H", "1a", 0.8182, 0.9839, 0.5925], ["H", "1a", 0.8692, 0.5473, 0.777], ["H", "1a", 0.8316, 0.537, 0.338], ["H", "1a", 0.9159, 0.6769, 0.2441], ["H", "1a", 0.9137, 0.6778, 0.6462], ["H", "1a", 0.8804, 0.0857, 0.2051], ["H", "1a", 0.917, 0.2736, 0.6687], ["H", "1a", 0.9432, 0.4325, 0.0482], ["O", "1a", 0.0275, 0.1189, 0.3479], ["O", "1a", 0.0421, 0.8354, 0.1909], ["O", "1a", 0.0928, 0.4813, 0.051], ["O", "1a", 0.2296, 0.4422, 0.3688], ["O", "1a", 0.2797, 0.7899, 0.9735], ["O", "1a", 0.2884, 0.26, 0.0552], ["O", "1a", 0.3265, 0.9319, 0.4459], ["O", "1a", 0.4355, 0.2227, 0.3695], ["O", "1a", 0.5056, 0.5775, 0.0843], ["O", "1a", 0.5184, 0.8722, 0.2209], ["O", "1a", 0.7162, 0.3622, 0.0463], ["O", "1a", 0.8199, 0.3359, 0.3518], ["N", "1a", 0.7686, 0.6345, 0.3006], ["N", "1a", 0.8089, 0.0776, 0.113]], "relaxed_in": "r²SCAN+rVV10", "starting_structure": "a measured one from the Crystallography Open Database"}, "values": {"filled_shells": {"C 2p": {"electrons_per_atom": 2.6, "centre_eV": -4.46, "lower_mark_eV": -9.1, "upper_mark_eV": -1.7}, "H 1s": {"electrons_per_atom": 0.7, "centre_eV": -5.19, "lower_mark_eV": -10.5, "upper_mark_eV": -1.7}, "O 2p": {"electrons_per_atom": 4.7, "centre_eV": -3.47, "lower_mark_eV": -7.7, "upper_mark_eV": -0.6}, "N 2p": {"electrons_per_atom": 3.9, "centre_eV": -6.99, "lower_mark_eV": -8.9, "upper_mark_eV": -3.9}}, "shares_within_0.3_eV_of_the_valence_band_top_percent": {"O 2p": 86, "C 2p": 7, "H 1s": 1, "N 2p": 1, "the rest": 5}, "shares_within_0.3_eV_of_the_conduction_band_bottom_percent": {"C 2p": 47, "O 2p": 47, "H 1s": 1, "the rest": 5}, "shares_of_the_highest_filled_state_percent": {"O 2p": 84, "C 2p": 9, "N 2p": 1, "the rest": 6}, "shares_of_the_lowest_empty_state_percent": {"C 2p": 49, "O 2p": 45, "H 1s": 1, "the rest": 5}}, "ground_state": {"method": "r²SCAN+rVV10", "program": "our DFT code", "energy_above_hull_meV_per_atom": 116, "magnetic_order": "none"}, "notes_on_the_results": {"notes": ["What a shell has below the lowest energy that is counted, as in the 2s bands of N, O and F, is left out, so its count can be short. That limit may run through a band here, so the marks and centres of H 1s may depend on it.", "The remaining notes are on the crystal's structure and ground state.", "Its volume ends 7% smaller than in the measured structure from which it began. The calculation leaves out thermal and zero-point expansion."]}, "run_times": {"this_property": ["Our DFT code, r²SCAN+rVV10 single point with density of states (60 atoms, 45 k-points, 360-point k-mesh for the density of states): 3.0 min on 16 vCPUs (AMD EPYC)."]}}